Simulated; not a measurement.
{"material": "CaSi₂ on GaN(0001)", "family": "contacts to nitride semiconductors", "design": {"semiconductor": "GaN", "face": "(0001)", "contact": "CaSi2"}, "name": "CaSi₂ on GaN(0001)", "semiconductor": "GaN", "semiconductor_face": "(0001)", "contact": "CaSi2", "contact_structure": "CaSi₂ type", "contact_space_group": "R-3m", "spin": "none, so any magnetic order is left out", "terminating_element": null, "segregated_element": null, "method": "Periodic cells of alternating semiconductor and contact, each with two interfaces and its own orientation of the contact, which takes the strain. The learned potential PET-MAD chose each cell's endings and arrangement. Our DFT code then relaxed all but the semiconductor's middle in r²SCAN (PAW, 480 eV). A barrier joins r²SCAN's Fermi level to the bulk's HSE06 band edges through the electrostatic potential in that middle, with spin–orbit coupling in the valence edge. It is the named face's, and the interface energy is the mean of that face's and the opposite one's. The interface energy is against the bulk semiconductor and the strained contact, whose strain energy is the learned potential's, at the chemical potentials given, which are in the middle of any range that is left free, and against the pure element for any added atoms. That with no reservoir has each cell at the potentials that favour it least, of those that the two crystals allow. A relaxation has settled once its forces are under 0.12 eV/Å and the next step promises under 0.03 eV, or once they are under 0.35 eV/Å and two steps have gained under 0.03 eV.", "check_against_measurements": {"summary": "This method failed its comparison with measurements on such contacts. Against published electron barriers of 13 contacts on GaN and AlN, it was 1.16 eV off (root mean square), though studies of n-type and p-type layers differ by more than that among themselves. Within one study, the difference between two contacts was 1.00 eV off, which is worse than the 0.42 eV of predicting none. AlGaN₂, BN, most compounds and interface energies are unchecked. That comparison came before the search was made to favour stoichiometric faces, and a rerun of most of its cases was still worse than predicting none. The calculated gaps of GaN and AlN are 3.15 and 5.61 eV, against a measured 3.43 (Liu et al., MRS Proceedings) and 6.02 (Physical Review B 82, 075208, 2010). So these values are this method's, and aren't known to be a real contact's.", "properties": {}}, "notes": ["with one cell, the barrier is that of the arrangement found, and another search could give a different one", "on this polar face the barrier is rough, as the potential's slope in the semiconductor's middle is followed in a straight line to the face", "every interface is clean and at 0 K; the search lets the outer 3 to 4 Å of each crystal mix, which for a reactive metal can take up most or all of the contact, as that may be only 11 Å thick", "the search is short and can miss the lowest arrangement, and the barriers have no image lowering or band bending", "the k-mesh is shifted to leave out the zone's centre, so states at a band's very edge aren't sampled; a negative barrier means that the Fermi level lies in the band, and its size is rough", "VASP supplied the band edges' small steps from the k-mesh to the true extrema, and the spin–orbit shift", "in choosing the cells, any more or less N than a stoichiometric face has was priced at whichever end of the semiconductor's range of chemical potentials favours it least", "the search could add or remove outer atoms, so the element that meets the contact needn't be the one that usually ends this face"], "caution": "Some of these results are doubtful; see the notes after them.", "electron_barrier_eV": -0.09, "hole_barrier_eV": 3.24, "hse06_band_gap_eV": 3.15, "interface_energy_J_per_m2": 1.25, "interface_energy_with_no_reservoir_J_per_m2": 1.84, "values_are": "means over the cells", "cells_without_a_result": 0, "barrier_standard_error_eV": 0.27, "barrier_standard_error_is": "from the 0.27 eV by which such a contact's cells usually scatter", "chemical_potentials_against_the_elements_eV": {"Ga": -0.65, "N": -0.65, "Ca": -0.65, "Si": -0.32}, "cells": [{"contact_face": "(0001)", "contact_strains_percent": [-4.8, -4.8], "area_angstrom2": 35.2, "formula": "Ca15Ga35N36Si24", "electron_barrier_eV": -0.09, "hole_barrier_eV": 3.24, "interface_energy_J_per_m2": 1.25, "rough_electron_barrier_at_the_opposite_face_eV": 0.8, "depth_of_the_deepest_atom_whose_bonding_differs_from_the_bulks_angstrom": 5.4, "k_mesh": [6, 6, 1], "largest_force_eV_per_angstrom": 0.164, "relaxation_settled": true, "thickest_mixed_layer_angstrom": 0.0, "contact_atoms": 39, "contact_atoms_over_3.6_angstrom_from_the_semiconductors": 33, "structure_from_the_learned_potential": {"lattice_angstrom": [[6.377, 0.0, 0.0], [-3.188, 5.523, 0.0], [-2.202, 2.434, 47.045]], "species": ["Si", "Si", "Si", "Si", "Si", "Si", "Ca", "Ca", "Ca", "N", "N", "N", "N", "Ga", "Ga", "Ga", "Ga", "N", "N", "N", "N", "Ga", "Ga", "Ga", "Ga", "N", "N", "N", "N", "Ga", "Ga", "Ga", "Ga", "N", "N", "N", "N", "Ga", "Ga", "Ga", "Ga", "N", "N", "N", "N", "Ga", "Ga", "Ga", "Ga", "N", "N", "N", "N", "Ga", "Ga", "Ga", "Ga", "N", "N", "N", "N", "Ga", "Ga", "Ga", "Ga", "Ga", "Ga", "N", "N", "N", "N", "Ga", "Ga", "Ga", "Ga", "Ga", "N", "N", "N", "N", "Ca", "Ca", "Ca", "Si", "Si", "Si", "Si", "Si", "Si", "Ca", "Ca", "Ca", "Si", "Si", "Si", "Si", "Si", "Si", "Ca", "Ca", "Ca", "Si", "Si", "Si", "Si", "Si", "Si", "Ca", "Ca", "Ca"], "cartesian_positions_angstrom": [[-0.03, 0.012, -15.916], [-0.03, 3.695, -15.9], [3.158, 1.852, -15.887], [2.1, 0.002, -14.895], [-1.086, 1.863, -14.899], [2.085, 3.694, -14.898], [-0.038, 0.013, -12.828], [3.164, 1.85, -12.648], [-0.017, 3.688, -12.468], [4.771, 2.762, -10.82], [3.201, 0.012, -10.823], [1.602, 2.75, -10.822], [0.004, 0.001, -10.604], [1.604, 4.602, -10.061], [0.001, 1.838, -10.06], [-1.594, 4.61, -10.061], [3.194, 1.841, -9.977], [0.001, 1.856, -8.107], [-1.579, 4.599, -8.108], [1.586, 4.595, -8.108], [3.191, 1.842, -8.07], [0.003, 0.002, -7.487], [-1.581, 2.77, -7.448], [0.004, 5.512, -7.447], [1.586, 2.768, -7.447], [0.001, 0.0, -5.526], [4.785, 2.763, -5.504], [0.002, 5.522, -5.503], [1.594, 2.762, -5.504], [1.6, 4.605, -4.869], [3.19, 1.842, -4.868], [-1.596, 4.605, -4.869], [0.001, 1.838, -4.869], [1.594, 4.602, -2.917], [3.188, 1.841, -2.917], [-1.594, 4.602, -2.917], [0.0, 1.841, -2.917], [0.0, 0.0, -2.277], [4.783, 2.761, -2.277], [0.0, 5.522, -2.277], [1.594, 2.761, -2.277], [0.0, 0.0, -0.32], [4.783, 2.761, -0.32], [0.0, 5.522, -0.32], [1.594, 2.761, -0.32], [1.594, 4.602, 0.32], [3.188, 1.841, 0.32], [-1.594, 4.602, 0.32], [0.0, 1.841, 0.32], [1.594, 4.602, 2.277], [3.188, 1.841, 2.277], [-1.594, 4.602, 2.277], [0.0, 1.841, 2.277], [0.0, 0.0, 2.917], [4.783, 2.761, 2.917], [0.0, 5.522, 2.917], [1.594, 2.761, 2.917], [-0.031, -0.01, 4.918], [4.826, 2.736, 4.932], [-0.053, 5.488, 4.971], [1.636, 2.818, 4.819], [1.575, 4.608, 5.619], [3.19, 1.833, 5.203], [-1.68, 4.57, 5.612], [0.111, 1.819, 5.628], [4.467, 2.559, 8.194], [1.132, 2.35, 7.767], [-1.853, 4.406, 7.622], [1.38, 4.404, 7.599], [2.841, 1.657, 8.53], [-0.385, 1.659, 8.834], [-0.228, 5.18, 8.399], [-3.467, 5.186, 8.515], [2.932, 1.342, 10.615], [-0.384, 1.361, 10.742], [1.317, 4.0, 10.8], [-0.242, 4.922, 10.344], [6.103, -0.612, 10.488], [1.292, 2.166, 11.351], [4.401, 1.901, 11.695], [-1.785, 4.177, 11.884], [5.015, 0.78, 13.598], [1.955, 2.303, 13.584], [3.269, 4.318, 15.133], [3.048, 0.54, 15.616], [-0.118, 2.514, 15.573], [4.08, 2.502, 16.328], [1.185, 4.292, 16.281], [0.88, 0.573, 16.376], [2.002, 2.419, 18.488], [-1.114, 4.289, 18.413], [5.18, 0.645, 18.493], [3.09, 4.288, 20.637], [3.08, 0.602, 20.658], [-0.107, 2.454, 20.657], [2.024, 2.453, 21.653], [-1.174, 4.289, 21.657], [5.213, 0.603, 21.652], [3.084, 4.292, 23.835], [3.084, 0.61, 23.835], [-0.105, 2.451, 23.836], [0.957, 0.611, 25.955], [4.145, 2.451, 25.954], [0.957, 4.293, 25.955], [2.02, 2.452, 26.841], [-1.169, 4.292, 26.841], [5.208, 0.611, 26.841], [3.082, 4.293, 28.97], [3.083, 0.606, 28.97], [-0.102, 2.45, 28.97]]}, "structure_relaxed_in_r2scan": {"lattice_angstrom": [[6.377, 0.0, 0.0], [-3.188, 5.523, 0.0], [-2.308, 2.505, 47.073]], "species": ["Si", "Si", "Si", "Si", "Si", "Si", "Ca", "Ca", "Ca", "N", "N", "N", "N", "Ga", "Ga", "Ga", "Ga", "N", "N", "N", "N", "Ga", "Ga", "Ga", "Ga", "N", "N", "N", "N", "Ga", "Ga", "Ga", "Ga", "N", "N", "N", "N", "Ga", "Ga", "Ga", "Ga", "N", "N", "N", "N", "Ga", "Ga", "Ga", "Ga", "N", "N", "N", "N", "Ga", "Ga", "Ga", "Ga", "N", "N", "N", "N", "Ga", "Ga", "Ga", "Ga", "Ga", "Ga", "N", "N", "N", "N", "Ga", "Ga", "Ga", "Ga", "Ga", "N", "N", "N", "N", "Ca", "Ca", "Ca", "Si", "Si", "Si", "Si", "Si", "Si", "Ca", "Ca", "Ca", "Si", "Si", "Si", "Si", "Si", "Si", "Ca", "Ca", "Ca", "Si", "Si", "Si", "Si", "Si", "Si", "Ca", "Ca", "Ca"], "cartesian_positions_angstrom": [[-0.016, 0.012, -15.893], [-0.017, 3.695, -15.871], [3.171, 1.852, -15.86], [2.114, 0.003, -14.882], [-1.072, 1.865, -14.884], [2.099, 3.697, -14.886], [-0.019, 0.017, -12.849], [3.176, 1.855, -12.665], [-0.012, 3.694, -12.47], [4.762, 2.768, -10.81], [3.199, 0.014, -10.81], [1.596, 2.746, -10.811], [-0.003, 0.001, -10.615], [1.6, 4.6, -10.069], [-0.009, 1.838, -10.07], [-1.6, 4.613, -10.068], [3.186, 1.842, -9.989], [-0.003, 1.853, -8.101], [-1.583, 4.6, -8.1], [1.586, 4.594, -8.101], [3.188, 1.841, -8.071], [-0.0, 0.0, -7.491], [-1.585, 2.769, -7.455], [0.002, 5.511, -7.455], [1.583, 2.766, -7.455], [-0.003, 0.002, -5.52], [4.78, 2.764, -5.502], [-0.002, 5.524, -5.502], [1.591, 2.762, -5.502], [1.595, 4.605, -4.874], [3.186, 1.842, -4.872], [-1.6, 4.606, -4.874], [-0.003, 1.839, -4.874], [1.594, 4.602, -2.917], [3.188, 1.841, -2.917], [-1.594, 4.602, -2.917], [0.0, 1.841, -2.917], [0.0, 0.0, -2.277], [4.783, 2.761, -2.277], [0.0, 5.522, -2.277], [1.594, 2.761, -2.277], [0.0, 0.0, -0.32], [4.783, 2.761, -0.32], [0.0, 5.522, -0.32], [1.594, 2.761, -0.32], [1.594, 4.602, 0.32], [3.188, 1.841, 0.32], [-1.594, 4.602, 0.32], [0.0, 1.841, 0.32], [1.594, 4.602, 2.277], [3.188, 1.841, 2.277], [-1.594, 4.602, 2.277], [0.0, 1.841, 2.277], [0.0, 0.0, 2.917], [4.783, 2.761, 2.917], [0.0, 5.522, 2.917], [1.594, 2.761, 2.917], [-0.054, -0.03, 4.929], [4.839, 2.827, 4.803], [-0.025, 5.518, 4.889], [1.631, 2.738, 4.914], [1.512, 4.572, 5.626], [3.302, 1.83, 5.61], [-1.615, 4.62, 5.604], [-0.0, 1.831, 5.263], [4.329, 2.421, 7.749], [1.307, 2.595, 8.232], [-1.81, 4.439, 7.544], [1.355, 4.419, 7.583], [2.852, 1.679, 8.766], [-0.328, 1.687, 8.347], [-0.274, 5.186, 8.491], [-3.403, 5.207, 8.41], [2.915, 1.365, 10.696], [-0.387, 1.44, 10.608], [1.361, 4.23, 11.187], [-0.21, 4.93, 10.372], [6.08, -0.487, 10.302], [1.245, 2.16, 11.339], [4.455, 1.982, 11.621], [-1.845, 4.27, 11.771], [4.988, 0.819, 13.539], [1.847, 2.536, 13.526], [3.093, 4.411, 15.438], [2.93, 0.656, 15.562], [-0.235, 2.604, 15.581], [4.007, 2.536, 16.436], [0.952, 4.403, 16.4], [0.826, 0.734, 16.471], [1.918, 2.549, 18.525], [-1.247, 4.378, 18.455], [5.103, 0.72, 18.522], [2.997, 4.378, 20.704], [2.984, 0.69, 20.704], [-0.202, 2.544, 20.71], [1.931, 2.54, 21.689], [-1.261, 4.381, 21.697], [5.117, 0.698, 21.688], [2.992, 4.376, 23.848], [2.991, 0.693, 23.847], [-0.196, 2.534, 23.849], [0.867, 0.688, 25.986], [4.056, 2.528, 25.986], [0.868, 4.37, 25.985], [1.928, 2.524, 26.912], [-1.26, 4.364, 26.91], [5.116, 0.683, 26.912], [2.989, 4.364, 29.013], [2.988, 0.677, 29.011], [-0.195, 2.519, 29.013]]}}], "notes_on_the_results": {"notes": ["at electron barriers under 0.29 eV the Fermi level is inside r²SCAN's own conduction band, whose electrons may hold the barrier up", "the search could add or remove atoms at the chemical potentials given, as if from a reservoir, and the interface energy includes what that gained; had the two crystals been their only source, with pure elements left over, the same cells would give 1.84 J/m², or less if those elements reacted in turn"]}, "run_times": ["structure search with the learned potential PET-MAD (110 atoms): 746 s on 16 vCPUs (AMD EPYC).", "r²SCAN relaxation in our DFT code (110 atoms): 462 s on 16 vCPUs (Intel Xeon).", "r²SCAN single point in our DFT code (110 atoms): 1,006 s on 16 vCPUs (Intel Xeon)."]}